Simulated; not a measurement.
{"material": "rutile TiO₂ with 1 Nd for Ti and 1 interstitial H in 8 formula units, in the lowest arrangement found, stress-free", "wanted": "its energy against competing phases", "series": ["rutile TiO₂ with 1 M for Ti and 1 interstitial H in 8 formula units, in the lowest arrangement found, stress-free: M changes", "rutile TiO₂ with n times 1 Nd for Ti and 1 interstitial H, in the lowest arrangement found, stress-free: the share changes", "rutile TiO₂ with 1 Nd for Ti in 8 formula units, made neutral, in the lowest arrangement found, stress-free: what makes it neutral changes"], "method": "Plane-wave PAW DFT in VASP 6.6.1 (a patched build, r10), at 0 K and without spin, in a neutral periodic cell, Ti₇NdHO₁₆. It has a cutoff of 600 eV, mostly the GW potentials, a correction for Pulay stress, and 16 k-points, moved a quarter of a step off Γ. The 4f shell of Nd is held in the core. The learned potential PET-MAD relaxed all 5 distinct arrangements of the added and missing atoms. It then searched for distortions from 184 shaken starts, and PBEsol relaxed its lowest 2 minima and went on from the lowest. The arrangements had two searches, of which the second and longer favoured symmetric ones, and replaced the first only if PBEsol put it 3 meV per formula unit lower. Each functional relaxed the atoms and the lattice itself, and went on downhill wherever a vibration at Γ was unstable, alone or with a strain, whose stiffness was taken from the learned potential. So only distortions with this cell's period were tried. Each other phase has its own search and relaxations, in a cell and on a k-mesh of its own. HSE06's energies are for the r²SCAN+rVV10 structures, as PBEsol's on a fine k-mesh plus the hybrid's change from it on a coarse one.", "definitions": "A formula unit is that of the undoped host, TiO₂, with its share of any added or missing atoms. Energies have no zero-point or thermal part, and no surfaces. A cell's framework is the bonds of the cations on Ti's sites, up to 1.3 times each one's mean length. The cell counts as its phase while it keeps most of the ideal framework's bonds, gains few others, and keeps roughly its shape, so it may be tilted, distorted, or rebuilt around a dopant. Coordinations are Hoppe's effective ones.", "known_errors": ["Against measurements, where the first method is judged by marks that were set beforehand.", "The enthalpy from undoped rutile to anatase, brookite and α-PbO₂-type TiO₂, in r²SCAN+rVV10, PBEsol, the LDA and HSE06: 3 changes are off by 169%, 287%, 240% and 305% of their mean size (mark 50%); the sign is right in 0, 0, 0 and 0 of 3 (mark 100%). That misses.", "Every method here puts undoped anatase, brookite and α-PbO₂-type TiO₂ below rutile, though all three are measured to lie above it.", "In four cases, finer k-meshes moved these energies by up to 1.5 meV per formula unit (6% of that difference), and HSE06's by up to 4 meV (1% of that one).", "A doped cell is one arrangement, and not an average over them. So the arrangement, and the cell's shape, can decide the sign of a change, and of a trend with the share.", "The learned potential slightly favours polar forms. Of the first 135 cells that were searched again from another seed, two ended lower, by 1 and 4 meV per formula unit. "], "doubts": ["Some of these results are doubtful; see the notes after them."], "the anatase phase's energy over the rutile one's, in meV per formula unit": {"r²SCAN+rVV10": -26.7, "PBEsol": -62.2, "LDA": -57.4, "HSE06": -81.8, "methods_agree_on_the_sign": "yes"}, "changes": {"from": "rutile TiO₂, stress-free", "the anatase phase's energy over the rutile one's, in meV per formula unit": {"r²SCAN+rVV10": -22.4, "PBEsol": 0.6, "LDA": -22.8, "HSE06": 9.5, "methods_agree_on_the_sign": "no"}}, "each_phase_in_r²SCAN+rVV10": {"rutile": {"space_group": "P1", "a_b_c_A": [4.828, 4.728, 3.045], "volume_per_formula_unit_A3": 34.6, "mean_bond_A_and_coordination": {"Ti": [1.925, 5.2], "Nd": [2.324, 6.1], "H": [0.976, 1.0]}, "framework's_bonds": {"ideal": 48, "lost": 3, "new": 1}, "largest_shift_from_an_ideal_site_A": 0.49, "HSE06_gap_eV": 3.98}, "anatase": {"space_group": "P1", "a_b_c_A": [3.748, 3.747, 10.395], "volume_per_formula_unit_A3": 36.47, "mean_bond_A_and_coordination": {"Ti": [1.94, 5.7], "Nd": [2.318, 5.7], "H": [0.976, 1.0]}, "framework's_bonds": {"ideal": 48, "lost": 1, "new": 0}, "largest_shift_from_an_ideal_site_A": 0.93, "HSE06_gap_eV": 4.01}}, "notes_on_the_results": {"doubts": ["The rutile cell is partly rebuilt, since its framework has 1 bond that the ideal phase lacks."]}, "run_times": ["a search with the learned potential PET-MAD, 2 runs (25 atoms): 119 to 228 s each on 16 vCPUs (AMD EPYC, Intel Xeon).", "a search with the learned potential PET-MAD, 2 runs (25 atoms): 147 to 220 s each on 32 vCPUs (AMD EPYC, Intel Xeon).", "PBEsol relaxation in VASP, 6 runs (25 atoms): 200 to 1,051 s each on 16 vCPUs (AMD EPYC, Intel Xeon).", "PBEsol forces on displaced atoms in VASP, 18 runs (25 atoms): 881 to 1,591 s each on 16 vCPUs (AMD EPYC, Intel Xeon).", "r²SCAN+rVV10 relaxation in VASP, 3 runs (25 atoms): 780 to 1,208 s each on 16 vCPUs (AMD EPYC, Intel Xeon).", "PBEsol permittivity and Born charges by perturbation theory in VASP, 3 runs (25 atoms): 657 to 1,410 s each on 16 vCPUs (AMD EPYC).", "r²SCAN+rVV10 forces on displaced atoms in VASP, 15 runs (25 atoms): 678 to 1,421 s each on 16 vCPUs (AMD EPYC, Intel Xeon).", "r²SCAN+rVV10 relaxation under constant forces in VASP, 2 runs (25 atoms): 1,185 to 1,296 s each on 16 vCPUs (AMD EPYC).", "r²SCAN+rVV10 levels on a fine mesh in VASP (25 atoms): 432 s on 16 vCPUs (AMD EPYC).", "PBEsol relaxation under constant forces in VASP, 2 runs (25 atoms): 267 to 269 s each on 16 vCPUs (AMD EPYC).", "PBEsol levels on a fine mesh in VASP, 3 runs (25 atoms): 224 to 432 s each on 16 vCPUs (AMD EPYC, Intel Xeon).", "LDA relaxation in VASP, 2 runs (25 atoms): 330 to 812 s each on 16 vCPUs (AMD EPYC).", "LDA forces on displaced atoms in VASP, 9 runs (25 atoms): 158 to 1,105 s each on 16 vCPUs (AMD EPYC, Intel Xeon).", "LDA permittivity and Born charges by perturbation theory in VASP (25 atoms): 1,145 s on 16 vCPUs (AMD EPYC).", "LDA relaxation under constant forces in VASP, 2 runs (25 atoms): 327 to 441 s each on 16 vCPUs (AMD EPYC).", "LDA levels on a fine mesh in VASP (25 atoms): 224 s on 16 vCPUs (AMD EPYC).", "HSE06 single point in VASP, 2 runs (25 atoms): 587 to 630 s each on 32 vCPUs (AMD EPYC, Intel Xeon).", "dielectric-dependent hybrid single point in VASP (25 atoms): 797 s on 32 vCPUs (AMD EPYC)."]}